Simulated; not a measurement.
{"formula": "KCuHfS3", "space_group": "Cmcm", "property": "Seebeck coefficient against doping and temperature", "of": {"carriers": "electrons"}, "method": {"name": "Boltzmann equation at a constant relaxation time, on r²SCAN's bands with spin–orbit coupling", "program": "The DFT code and BoltzTraP2 26.3.1", "known_error": "In our tests on 18 doped crystals with gaps under 1 eV in r²SCAN, it missed 76 measured coefficients by 24 μV/K in the median, and nine in ten by under 100. Our checks add no k-points between the lines that a note describes, so a value can occasionally be off by several times what they show, above all where many bands cross near an edge, as in a supercell."}, "notes": ["Each mass is that of one parabolic band with as many electrons and the same conductivity or Seebeck coefficient. Those are of the electrons alone, and count the undoped crystal's own among them.", "While one sign of carrier conducts, the coefficient depends on how the relaxation time changes with energy, and not on its length. The second set of values has scattering in proportion to the density of states, which in doped crystals missed measurements by more, nearly always falling short, and sometimes had the wrong sign.", "The highest power factor is sought among the dopings of 10¹⁷ to 10²¹ per cm³ that give the coefficient the carriers' own sign, and leave the Fermi level within 0.5 eV of the gap.", "Doping only moves the Fermi level in the static crystal's bands, which is crude at 10²¹ per cm³. Phonon drag and polarons are left out, and whether the crystal can be so doped or so heated isn't calculated.", "The remaining notes are on the crystal's structure and ground state.", "r²SCAN puts Cu's and Ag's filled d levels too high, so such a compound's gap is typically 0.6 to 1.1 eV too narrow, and can close."], "caution": "Some of these results are doubtful; see the notes after them.", "values": {"net_doping_per_cm3": [1e+18, 1e+19, 1e+20, 1e+21], "seebeck_coefficient_microvolt_per_K": {"300 K": [-604, -407, -218, -65], "600 K": [-685, -487, -291, -101], "900 K": [-473, -517, -323, -125]}, "seebeck_coefficient_with_scattering_by_density_of_states_microvolt_per_K": {"300 K": [-537, -342, -169, -76], "600 K": [-659, -463, -272, -119], "900 K": [-298, -509, -322, -137]}, "seebeck_coefficient_by_axis_microvolt_per_K": {"a": {"300 K": [-609, -412, -222, -67], "600 K": [-689, -491, -294, -103], "900 K": [-527, -520, -325, -125]}, "b": {"300 K": [-509, -311, -117, 8], "600 K": [-581, -382, -185, -19], "900 K": [-460, -423, -228, -50]}, "c": {"300 K": [-564, -366, -174, 1], "600 K": [-623, -427, -229, -42], "900 K": [254, -442, -282, -130]}}, "conductivity_over_relaxation_time_1e18_per_ohm_m_s": {"300 K": [0.037, 0.37, 3.6, 33], "600 K": [0.035, 0.35, 3.4, 32], "900 K": [0.048, 0.33, 3.3, 31]}, "conductivity_over_relaxation_time_by_axis_1e18_per_ohm_m_s": {"a": {"300 K": [0.1, 1.0, 10, 97], "600 K": [0.099, 0.99, 9.9, 95], "900 K": [0.13, 0.96, 9.5, 91]}, "b": {"300 K": [0.0023, 0.023, 0.16, 0.26], "600 K": [0.00095, 0.0094, 0.08, 0.26], "900 K": [0.00078, 0.0056, 0.051, 0.23]}, "c": {"300 K": [0.0066, 0.065, 0.58, 2.2], "600 K": [0.004, 0.04, 0.37, 1.9], "900 K": [0.0099, 0.03, 0.28, 1.9]}}, "undoped_seebeck_coefficient_microvolt_per_K": {"600 K": -27, "900 K": -47}, "undoped_seebeck_coefficient_with_scattering_by_density_of_states_microvolt_per_K": {"600 K": 350, "900 K": 196}, "undoped_seebeck_coefficient_by_axis_microvolt_per_K": {"a": {"600 K": -166, "900 K": -159}, "b": {"600 K": -270, "900 K": -153}, "c": {"600 K": 741, "900 K": 570}}, "undoped_conductivity_over_relaxation_time_1e18_per_ohm_m_s": {"600 K": 0.00087, "900 K": 0.035}, "undoped_conductivity_over_relaxation_time_by_axis_1e18_per_ohm_m_s": {"a": {"600 K": 0.0022, "900 K": 0.088}, "b": {"600 K": 1.9e-05, "900 K": 0.0005}, "c": {"600 K": 0.00041, "900 K": 0.016}}, "undoped_carriers_of_each_sign_per_cm3": {"600 K": 1.2e+16, "900 K": 5.4e+17}, "fermi_level_above_the_conduction_band_bottom_eV": {"300 K": [-0.11, -0.05, 0.02, 0.15], "600 K": [-0.28, -0.16, -0.04, 0.14], "900 K": [-0.45, -0.29, -0.11, 0.13]}, "conductivity_mass_in_electron_masses": {"300 K": [0.76, 0.76, 0.77, 0.85], "600 K": [0.81, 0.81, 0.82, 0.87], "900 K": [0.85, 0.85, 0.86, 0.91]}, "seebeck_mass_in_electron_masses": {"300 K": [2.4, 2.4, 2.4, 2.2], "600 K": [2.2, 2.2, 2.2, 1.8], "900 K": [1.9, 1.9, 1.9, 1.6]}, "highest_power_factor_over_relaxation_time_1e10_W_per_m_K2_s": {"300 K": 20, "600 K": 42, "900 K": 55}, "doping_at_that_power_factor_per_cm3": {"300 K": 3e+20, "600 K": 4e+20, "900 K": 5e+20}, "seebeck_coefficient_at_that_power_factor_microvolt_per_K": {"300 K": -139, "600 K": -167, "900 K": -178}, "gap_of_these_bands_eV": 0.98}, "structure": {"cell": {"a": 3.724, "b": 14.103, "c": 9.748}, "sites": [["K", "4c", 0, 0.2556, 0.25], ["Cu", "4c", 0, 0.5358, 0.25], ["Hf", "4a", 0, 0, 0], ["S", "4c", 0, 0.9378, 0.25], ["S", "8f", 0, 0.3794, 0.5517]], "relaxed_in": "r²SCAN", "starting_structure": "a calculated one from the Materials Project"}, "ground_state": {"method": "r²SCAN", "program": "dft", "energy_above_hull_meV_per_atom": 0, "magnetic_order": "none"}, "notes_on_the_results": {"notes": ["The undoped crystal's own electrons and holes change the coefficient by 10 μV/K or more up to 10¹⁸ per cm³ at 900 K, and the second set's often at heavier doping and lower temperature too. Those values hang on the gap, and on giving electrons and holes the same relaxation time. r²SCAN usually makes a gap too narrow. HSE06 gives these bands a gap of 1.64 eV.", "The bands have a gap of 0.98 eV, against a gap of 0.98 eV without spin–orbit coupling.", "Within 0.3 eV of their bottom, the conduction bands have minima at the zone-boundary point k = (0, 1, 0) (one valley) and at Γ (one valley, 0.02 eV higher). Here k is in the reciprocal axes of the conventional cell. Valleys with a barrier of under 15 meV between them count as one. Where two bands cross, the interpolation can make the crossing look like a valley.", "The sums count the calculated bands' states within 1.2 eV of the band edges, with BoltzTraP2's limit on the Fermi function's argument (fd._FD_XMAX) set to 60. For the second set, our script finds the mean squared velocity at each energy in bins of 0.005 meV, on up to eight randomly shifted k-meshes.", "BoltzTraP2 interpolated the bands from 556 k-points that symmetry leaves distinct, and misses further points near the edges by about 1 meV. The crystal's lattice planes lie up to 9.7 Å apart, so each k-point near a band edge was put on a line of 16 across the zone, at right angles to those planes. As a check, the sums were repeated with lines of half as many, and with a Fourier series that is smoother from one line to the next, each time with other random shifts. That changes the given tables of Seebeck coefficients and conductivities by 2% or less, with a coefficient's size taken as at least 86 μV/K and at most 500.", "The undoped values hang on the gap, and the coefficient above all on the assumption that electrons and holes have the same relaxation time. At 600 and 900 K the two sets disagree even in its sign, so the bands alone don't settle it. At 600 K they hold only for a perfect crystal, since a real one's defects can outnumber so few carriers. At 300 K so few carriers cross the gap that they aren't given.", "The values without an axis are for grains of all orientations side by side. It can conduct under 5% as well along b and along c as it does at best, so the coefficient there is of little use, and a few carriers of the other sign can set it."]}, "run_times": {"this_property": ["r²SCAN+SOC single point with band energies, 3 runs (12 atoms, 80 k-points): from 28 s (bands at 57 k-points) to 79 s (bands at 130 k-points) on 16 vCPUs (Intel Xeon), summing to 2.3 min.", "r²SCAN+SOC single point with band energies, 2 runs (12 atoms, 80 k-points): 73 s (bands at 177 k-points) and 2.8 min (bands at 176 k-points) on 16 vCPUs (Intel Xeon).", "BoltzTraP2, band interpolation and Boltzmann transport, 3 runs (12 atoms, 9 bands): from 8 s (295 irreducible k-points) to 10 s (556 irreducible k-points) on 4 vCPUs (AMD EPYC), summing to 27 s.", "BoltzTraP2, band interpolation and search for valleys (12 atoms, 9 bands, 209 irreducible k-points): 2 s on 4 vCPUs (AMD EPYC).", "Together these used 1.7 vCPU-hours."]}}